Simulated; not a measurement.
{"formula": "C16H14F3NO3", "space_group": "P-1", "property": "orbital make-up of the electronic states", "method": {"name": "r²SCAN+rVV10, with Löwdin's projections of the states", "program": "our DFT code", "known_error": "In our tests on 61 crystals, our DFT code and VASP agreed within 0.05 eV on a centre and 1 point on a share nine times in ten, but another choice of orbitals often changes a share by 10 to 60% of itself, and typically moves a centre by 0.1 eV, or by 0.3 for an early metal's d and 0.7 for a metal's p."}, "notes": ["Our DFT code projects the states on free atoms' orbitals, made orthogonal by Löwdin's method, and our own script averages over energy, so counts and shares are approximate.", "A shell's centre is the mean energy of the middle 80% of its filled states, over all its element's atoms, and its marks are the means around their 10% and 90% points. Its count includes its share of the bonds, so a formally empty shell has one too.", "Energies are from the valence-band top, and states are counted down to −12 eV. A shell may have gaps between its marks, so its centre is a mean and needn't be a level. Weight in a distant band can pull a mark far out, and the centre too.", "The shares of the highest filled and the lowest empty state are means over any states that are degenerate with them. Those within 0.3 eV can differ, since a flatter band nearby can outweigh that state.", "The rest of the states lies in shells that aren't named, such as most elements' outer s, or in no orbital, as between the atoms.", "The remaining notes are on the crystal's structure and ground state.", "In a crystal of molecules, the gap in r²SCAN+rVV10 was typically 35 to 45% narrower than by G₀W₀ in our tests."], "caution": "Some of these results are doubtful; see the notes after them.", "values": {"filled_shells": {"C 2p": {"electrons_per_atom": 2.7, "centre_eV": -5.11, "lower_mark_eV": -9.6, "upper_mark_eV": -1.1}, "H 1s": {"electrons_per_atom": 0.7, "centre_eV": -5.65, "lower_mark_eV": -9.7, "upper_mark_eV": -3.0}, "O 2p": {"electrons_per_atom": 4.2, "centre_eV": -5.04, "lower_mark_eV": -9.6, "upper_mark_eV": -1.5}, "N 2p": {"electrons_per_atom": 3.2, "centre_eV": -4.41, "lower_mark_eV": -9.5, "upper_mark_eV": -0.3}, "F 2p": {"electrons_per_atom": 5.1, "centre_eV": -6.88, "lower_mark_eV": -10.6, "upper_mark_eV": -5.1}}, "shares_within_0.3_eV_of_the_valence_band_top_percent": {"C 2p": 77, "N 2p": 10, "O 2p": 5, "H 1s": 4, "the rest": 3}, "shares_within_0.3_eV_of_the_conduction_band_bottom_percent": {"C 2p": 89, "H 1s": 3, "the rest": 7}, "shares_of_the_highest_filled_state_percent": {"C 2p": 88, "H 1s": 7, "N 2p": 2, "O 2p": 1, "the rest": 1}, "shares_of_the_lowest_empty_state_percent": {"C 2p": 90, "H 1s": 3, "O 2p": 1, "the rest": 7}}, "structure": {"cell": {"a": 5.372, "b": 10.62, "c": 13.044, "alpha": 110.55, "beta": 100.18, "gamma": 92.35}, "sites": [["C", "2i", -0.0123, 0.2024, 0.3336], ["C", "2i", 0.0058, 0.6501, 0.2683], ["C", "2i", 0.0065, 0.1835, 0.4325], ["C", "2i", 0.0171, 0.2735, 0.8867], ["C", "2i", 0.1009, 0.2736, 0.7919], ["C", "2i", 0.1101, 0.7612, 0.4683], ["C", "2i", 0.1571, 0.1189, 0.2747], ["C", "2i", 0.1766, 0.6486, 0.0814], ["C", "2i", 0.1955, 0.5683, 0.2331], ["C", "2i", 0.2237, 0.5323, 0.4111], ["C", "2i", 0.2681, 0.0538, 0.3409], ["C", "2i", 0.2801, 0.5687, 0.1384], ["C", "2i", 0.3049, 0.7525, 0.9625], ["C", "2i", 0.3058, 0.4858, 0.2994], ["C", "2i", 0.3322, 0.6779, 0.4857], ["C", "2i", 0.4619, 0.9578, 0.3289], ["H", "2i", 0.1001, 0.2131, 0.9325], ["H", "2i", 0.1298, 0.7306, 0.6934], ["H", "2i", 0.165, 0.844, 0.4426], ["H", "2i", 0.1948, 0.1086, 0.1938], ["H", "2i", 0.2499, 0.2134, 0.7634], ["H", "2i", 0.2378, 0.3787, 0.2533], ["H", "2i", 0.2533, 0.4606, 0.4535], ["H", "2i", 0.3881, 0.6892, 0.5732], ["H", "2i", 0.3772, 0.8528, 0.3014], ["H", "2i", 0.4313, 0.5098, 0.11], ["H", "2i", 0.4029, 0.0206, 0.5924], ["H", "2i", 0.4333, 0.0334, 0.7329], ["H", "2i", 0.4985, 0.7094, 0.4597], ["H", "2i", 0.5132, 0.4959, 0.3117], ["O", "2i", 0.0497, 0.462, 0.6112], ["O", "2i", 0.1755, 0.0912, 0.4371], ["O", "2i", 0.2776, 0.6411, 0.9873], ["N", "2i", 0.0771, 0.3374, 0.6298], ["F", "2i", 0.0826, 0.7865, 0.9191], ["F", "2i", 0.4179, 0.862, 0.0513], ["F", "2i", 0.4492, 0.7279, 0.8858]], "relaxed_in": "r²SCAN+rVV10", "starting_structure": "a measured one from the Crystallography Open Database"}, "ground_state": {"method": "r²SCAN+rVV10", "program": "our DFT code", "energy_above_hull_meV_per_atom": 324, "magnetic_order": "none"}, "notes_on_the_results": {"notes": ["What a shell has below the lowest energy that is counted, as in the 2s bands of N, O and F, is left out, so its count can be short. That limit may run through a band here, so the marks and centres of F 2p may depend on it.", "The remaining notes are on the crystal's structure and ground state.", "Its volume ends 5% smaller than in the measured structure from which it began. The calculation leaves out thermal and zero-point expansion."]}, "run_times": {"this_property": ["Our DFT code, r²SCAN+rVV10 single point with density of states (74 atoms, 45 k-points, 330-point k-mesh for the density of states): 7.6 min on 16 vCPUs (Intel Xeon)."]}}